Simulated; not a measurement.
{"formula": "MgCN2", "space_group": "P6_3/mmc", "property": "dielectric response", "method": {"name": "r²SCAN perturbation theory, at 0 K", "program": "dft", "known_error": "In our tests against measurements, in r²SCAN, electronic permittivities of main-group and closed-shell compounds were typically 4% too high (65 crystals), and static ones under 20 were 4% off (85, mostly measured at room temperature)."}, "notes": ["The indices and the reflectance, at normal incidence, hold well below the gap and above the vibrations, and the polarisability is by Clausius and Mossotti's relation. A single permittivity is a mean over directions, and the single index and the reflectance follow from the mean electronic permittivity. The principal indices are listed lowest first, and the birefringence is their spread.", "Tensors have x along a and y in the plane of a and b, and a Born tensor is that of the atom at its site's listed position, with a row for each direction of the field.", "The listed frequencies are harmonic, at Γ and transverse, with each degenerate set given once. Stability away from Γ wasn't calculated.", "The remaining notes are on the crystal's structure and ground state.", "The gap in r²SCAN is typically 20 to 30% too narrow, by our tests."], "values": {"static_permittivity": 8.05, "electronic_permittivity": 3.21, "ionic_permittivity": 4.85, "refractive_index": 1.79, "principal_refractive_indices": [1.607, 1.607, 2.112], "birefringence": 0.506, "reflectance_below_the_gap": 0.08, "electronic_polarisability_Å3_per_formula_unit": 4.4, "static_permittivity_tensor": [[6.03, 0, 0], [0, 6.03, 0], [0, 0, 12.1]], "electronic_permittivity_tensor": [[2.58, 0, 0], [0, 2.58, 0], [0, 0, 4.46]], "born_charges_e": [{"site": "Mg", "mean": 2.39, "tensor": [[2.09, 0, 0], [0, 2.09, 0], [0, 0, 2.99]]}, {"site": "C", "mean": 1.32, "tensor": [[0.1, 0, 0], [0, 0.1, 0], [0, 0, 3.76]]}, {"site": "N", "mean": -1.85, "tensor": [[-1.09, 0, 0], [0, -1.09, 0], [0, 0, -3.38]]}], "infrared_active_frequencies_cm-1": [304, 349, 680, 2139], "permittivity_that_each_adds": [2.16, 2.35, 0.14, 0.2], "other_optical_frequencies_cm-1": [38, 234, 252, 316, 371, 420, 679, 1345, 1355, 2286], "highest_polar_longitudinal_frequency_cm-1": 2284}, "structure": {"cell": {"a": 3.263, "c": 9.421}, "sites": [["Mg", "2a", 0, 0, 0], ["C", "2c", "1/3", "2/3", 0.25], ["N", "4f", "1/3", "2/3", 0.1202]], "relaxed_in": "r²SCAN", "starting_structure": "a calculated one from the Alexandria database"}, "ground_state": {"method": "r²SCAN", "program": "dft", "energy_above_hull_meV_per_atom": 0, "magnetic_order": "none"}, "notes_on_the_results": {"notes": ["Of the 4.85 that the ions add to the mean permittivity, 2.35 comes from the vibration at 349 cm⁻¹ (kinetic energy 62% Mg and 30% N) and 2.16 from that at 304 cm⁻¹ (62% Mg, 22% N and 17% C). The polar vibrations' mean frequency, weighted by what each adds and taken over inverse squares, is 336 cm⁻¹.", "The lowest optical vibration's kinetic energy is 58% N and 42% Mg, and the highest one's 69% C and 31% N.", "The structure's symmetry forbids piezoelectricity."]}, "run_times": {"this_property": ["r²SCAN DFPT Γ-point phonons, permittivity and Born charges with their ground state (8 atoms, 147 k-points, further k-points of its own for the field's response): 25 s on 4 vCPUs (AMD EPYC)."]}}